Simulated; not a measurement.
{"formula": "KPbFeOF6", "space_group": "P2_1/m", "property": "altermagnetism and spin splitting", "method": {"name": "r²SCAN+U (U = 2.5 eV on Fe)", "program": "dft", "known_error": "Its classing of a given order agreed with a second analysis for all 137 antiferromagnets in our tests, so it is as sure as the calculated order and structure."}, "notes": ["These values belong to the calculated collinear order, which may well not be the real one, and another order would have others.", "In the calculated order, spins are opposed in all of the Fe2–Fe2 pairs at 5.74 Å and in none of the Fe1–Fe2 pairs at 5.76 Å. An element's sites are numbered as they come in the structure. The real crystal's pattern can be another.", "The values leave out spin–orbit coupling.", "The remaining notes are on the crystal's structure and ground state.", "In our tests on five chlorides and bromides, the gap in r²SCAN with a U was up to 1.5 eV too narrow. We have tested no fluoride, whose gap may be several eV too narrow.", "r²SCAN+U can choose the wrong magnetic order, or give one to a crystal that really has none."], "caution": "The crystal's structure or ground state is in some doubt; see the notes after the results.", "structure": {"cell": {"a": 10.727, "b": 6.029, "c": 10.748, "beta": 111.66}, "sites": [["K", "2e", 0.1249, 0.25, 0.1243], ["K", "2e", 0.6251, 0.25, 0.6256], ["Pb", "2e", 0.2343, 0.25, 0.5145], ["Pb", "2e", 0.7334, 0.25, 0.0161], ["Fe", "2e", 0.4841, 0.25, 0.2659], ["Fe", "2e", 0.9842, 0.25, 0.7672], ["O", "2e", 0.8417, 0.25, 0.4097], ["O", "2e", 0.909, 0.25, 0.3414], ["F", "2e", 0.0899, 0.25, 0.6613], ["F", "2e", 0.371, 0.25, 0.3779], ["F", "2e", 0.5906, 0.25, 0.161], ["F", "2e", 0.8718, 0.25, 0.8799], ["F", "4f", 0.091, 0.0228, 0.8896], ["F", "4f", 0.1389, 0.5218, 0.3379], ["F", "4f", 0.3623, 0.0219, 0.1593], ["F", "4f", 0.411, 0.5205, 0.6119]], "relaxed_in": "r²SCAN+U (U = 2.5 eV on Fe)", "starting_structure": "a calculated one from the Alexandria database"}, "values": {"is_altermagnet": false, "largest_spin_moment_within_a_sphere_μB": 4.03}, "ground_state": {"method": "r²SCAN+U", "program": "dft", "energy_above_hull_meV_per_atom": 0, "magnetic_order": "antiferromagnetic", "kind_of_order_is_decided_in_this_method": false}, "notes_on_the_results": {"notes": ["It isn't an altermagnet, since an inversion takes one spin's atoms to the other's, which makes the two spins' bands the same at every k-point. None of the orders that were searched is one.", "The remaining notes are on the crystal's structure and ground state.", "The crystal's relaxation began in space group P-1 with 20 atoms in the primitive cell, and didn't keep that symmetry.", "The crystal holds O₂ or O₃ units that are hardly reduced. They gain from oxygen's fitted energy without having reacted, so it looks more stable than it is.", "The magnetic order is undecided, since the lowest states are too close to rank with confidence."]}}